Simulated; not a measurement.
{"formula": "Ca2VPt3Si4", "space_group": "P-4m2", "property": "altermagnetism and spin splitting", "method": {"name": "r²SCAN", "program": "dft", "known_error": "Its classing of a given order agreed with a second analysis for all 137 antiferromagnets in our tests, so it is as sure as the calculated order and structure."}, "notes": ["In the calculated order, spins are opposed in all of the V–V pairs at 4.15 Å and in none at 5.86 Å. The real crystal's pattern can be another.", "The values leave out spin–orbit coupling.", "The remaining notes are on the crystal's structure and ground state.", "A non-collinear magnetic order, of which none was calculated, may be lower.", "r²SCAN can give a metal moments that are too large, or that the real one lacks, and can choose the wrong order."], "values": {"is_altermagnet": false, "largest_spin_moment_within_a_sphere_μB": 1.86}, "structure": {"cell": {"a": 4.147, "c": 10.186}, "sites": [["Ca", "2g", 0, 0.5, 0.2529], ["V", "1a", 0, 0, 0], ["Pt", "1b", 0.5, 0.5, 0], ["Pt", "2g", 0, 0.5, 0.6236], ["Si", "1c", 0.5, 0.5, 0.5], ["Si", "1d", 0, 0, 0.5], ["Si", "2g", 0, 0.5, 0.8647]], "relaxed_in": "r²SCAN", "starting_structure": "a calculated one from the Alexandria database"}, "ground_state": {"method": "r²SCAN", "program": "dft", "energy_above_hull_meV_per_atom": 43, "magnetic_order": "antiferromagnetic"}, "notes_on_the_results": {"notes": ["It isn't an altermagnet, since a translation takes one spin's atoms to the other's, which makes the two spins' bands the same at every k-point. None of the orders that were searched is one."]}}